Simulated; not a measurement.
{"reaction": "Si(NMe2)(OH)3 → Si(OH)3 + NMe2", "what": "Loss of NMe2 from (dimethylamino)trihydroxysilane as a radical, in the gas", "ligands": {"NMe2": "dimethylamido", "OH": "hydroxo"}, "about": "Each species is calculated as one uncharged molecule in vacuum, in its lowest form found, whatever its form in a real solid, liquid or vapour. Molecules are chosen to fill series, and some have never been made.", "series": ["Loss of NMe2 from M(NMe2)(OH)3 as a radical, in the gas", "Loss of X from Si(OH)3X as a radical, in the gas", "Loss of NMe2 from Si(NMe2)Z3 as a radical, in the gas", "Loss of NMe2 from Si(NMe2)ₙ(OH)₄₋ₙ as a radical, in the gas"], "method": {"program": "The DFT code, in Gaussian basis sets, with all electrons and scalar relativity (X2C).", "structures": "Shapes, conformers and spins were searched with the learned potential OrbMol-v2. The lowest few of each spin were then relaxed in PBE0-D3(BJ), which also gave the harmonic vibrations. That used x2c-TZVPPall on C and H, and the energies' basis on other atoms.", "energies": "Single points on those structures, each with a search for lower electronic states, in x2c-TZVPPall (quadruple zeta from K on) with added diffuse functions, and with no counterpoise correction. Open shells are unrestricted, and so is a singlet where that lowers it. Each species has the spin that is lowest in ωB97M-V, which is the main method. ωB97M(2) is a double hybrid.", "CCSD(T)": "On restricted Hartree–Fock orbitals, in x2c-TZVPPall, plus MP2's change on going to x2c-QZVPPall with added diffuse functions. Hf to Hg instead have cc-pwCVTZ-PP and cc-pwCVQZ-PP, with core potentials. The valence is correlated, with any shells just under it, and the rest is frozen. It isn't extrapolated to a complete basis.", "thermal_terms": "An ideal gas at 1 bar, of rigid rotors with PBE0-D3(BJ)'s unscaled harmonic vibrations. The entropy of modes under about 100 cm⁻¹ is damped by Grimme's formula. Only one conformer counts, so entropies and free energies of floppy molecules are rough. All the methods share these terms, and the spin–orbit shift.", "charges_and_bond_orders": "Intrinsic charges and spin populations come from the DFT code's own form of intrinsic atomic orbitals, and bond orders are Wiberg–Mayer indices in similar orbitals.", "spin_orbit_coupling": "Only degenerate radicals' first-order lowering is counted, from their PBE0 orbitals, or for a free atom from the DFT code's built-in PBE atom."}, "check_against_measurements": "This reaction counts as unchecked, as the check had too few cases like it. On 36 measured main-group bond enthalpies (nearly all to H, halogens or alkyls, and none of them to Ga or In), ωB97M-V is off by a mean of 10 kJ/mol (3.1%), and passes the marks that were set beforehand.", "check_of_the_search": "Of 139 random reactions that were searched again, with 2.5 times the effort and other random starts, 0 of 263 species and 2 of 32 saddles came out over 4 kJ/mol lower. The largest fall in a barrier was 41 kJ/mol (13%). The reaction enthalpies moved by a mean of 0.1 kJ/mol (0.04%). That leaves out 1 whose repeat hadn't ended.", "products_less_reactants": {"enthalpy_at_298_K_kJ_per_mol": {"ωB97M-V": 431.6, "PBE0-D3(BJ)": 403.4, "r²SCAN-D4": 387.9, "ωB97M(2)": 432.3, "CCSD(T)": 431.5}, "agreement": "The 5 values agree on its sign. They span 44 kJ/mol, or 10% of ωB97M-V's.", "its_parts_kJ_per_mol": {"ωB97M-V electronic energy": 447.5, "spin–orbit shift": 0.0, "PBE0-D3(BJ) zero-point energy": -19.7, "heating to 298 K": 3.8}, "PBE0-D3(BJ)_entropy_at_298_K_J_per_mol_K": 191, "ωB97M-V_Gibbs_energy_at_1_bar_kJ_per_mol": {"298 K": 375, "500 K": 336, "700 K": 297}, "D3(BJ)_dispersion's_part_of_PBE0's_value_kJ_per_mol": 12.2}, "the_broken_bond_in_PBE0-D3(BJ)": {"ligand": "NMe2", "distances_Å": {"Si–N": 1.697}, "bond_order": 0.84, "relaxed_force_constant_N_per_m": 446, "ligand's_intrinsic_charge_e": -0.36, "ligand's_Bader_charge_e": -0.77, "electronic_energy_to_part_the_unrelaxed_fragments_kJ_per_mol": 425, "their_relaxation_afterwards_kJ_per_mol": {"the rest": -5, "the ligand": -2}}, "ceilings_on_the_rate": {"method": "A rough ceiling, as no path was searched: the equilibrium constant, times the rate at which the two products would rejoin if every collision of hard spheres 5 Å across did so, and at most kT/h. A barrier to rejoining, a change of spin or the need to line up makes the real rate lower, perhaps by powers of ten. It's the forward rate alone, in the high-pressure limit, so a small molecule at a reactor's pressure can be far slower, and a surface far faster. The rates aren't checked against measurements, and an error of 10 kJ/mol changes one 8-fold at 300 °C. The methods share their entropies, whose error can be tenfold too, and isn't in the spread.", "200 °C": {"log10_of_the_rate_per_s": {"ωB97M-V": -27.8, "PBE0-D3(BJ)": -24.7, "r²SCAN-D4": -22.9, "ωB97M(2)": -27.8, "CCSD(T)": -27.8}, "spread_across_methods_in_powers_of_ten": 4.9, "in_ωB97M-V": {"set_by": "the products' parting", "ΔH_kJ_per_mol": 431, "log10_of_the_prefactor_of_exp(−ΔH/RT)_per_s": 19.8}}, "300 °C": {"log10_of_the_rate_per_s": {"ωB97M-V": -19.5, "PBE0-D3(BJ)": -16.9, "r²SCAN-D4": -15.5, "ωB97M(2)": -19.6, "CCSD(T)": -19.5}, "spread_across_methods_in_powers_of_ten": 4.0, "in_ωB97M-V": {"set_by": "the products' parting", "ΔH_kJ_per_mol": 430, "log10_of_the_prefactor_of_exp(−ΔH/RT)_per_s": 19.7}}, "400 °C": {"log10_of_the_rate_per_s": {"ωB97M-V": -13.7, "PBE0-D3(BJ)": -11.5, "r²SCAN-D4": -10.3, "ωB97M(2)": -13.7, "CCSD(T)": -13.7}, "spread_across_methods_in_powers_of_ten": 3.4, "in_ωB97M-V": {"set_by": "the products' parting", "ΔH_kJ_per_mol": 429, "log10_of_the_prefactor_of_exp(−ΔH/RT)_per_s": 19.6}}}, "species": [{"species": "Si(NMe2)(OH)3", "name": "(dimethylamino)trihydroxysilane", "formula": "C2H9NO3Si", "spin": "singlet", "starts_relaxed": {"by the learned potential": 32, "by DFT, until clearly higher": 2}, "in_PBE0-D3(BJ)": {"bonds_to_the_centre": [{"ligand": "NMe2", "count": 1, "distances_Å": {"Si–N": 1.697}, "bond_order": 0.84, "relaxed_force_constant_N_per_m": 446, "ligand's_intrinsic_charge_e": -0.36}, {"ligand": "OH", "count": 3, "distances_Å": {"Si–O": 1.644}, "bond_order": 0.77, "relaxed_force_constant_N_per_m": 462, "ligand's_intrinsic_charge_e": -0.47}], "angles_degrees": {"N–Si–O": [105, 110, 117], "O–Si–O": [103, 108, 115]}, "centre's_charge_e": {"intrinsic": 1.75, "Bader": 3.24}, "dipole_moment_D": 0.89, "highest_filled_level_eV": -6.48, "orbital_gap_eV": 6.1, "zero_point_energy_kJ_per_mol": 332.9, "entropy_at_298_K_J_per_mol_K": 407, "strongest_harmonic_infrared_bands_[cm⁻¹,km/mol]": [[838, 377], [954, 192], [974, 187], [1044, 171], [3946, 267]], "atoms_Å": "Si 0.000 0.000 0.000; C 0.965 -1.321 -2.235; N 0.199 -0.237 -1.668; C -0.708 0.374 -2.611; H 1.563 -0.962 -3.082; H 1.644 -1.734 -1.492; H 0.320 -2.129 -2.605; H -1.262 1.189 -2.144; H -1.436 -0.347 -3.006; H -0.158 0.789 -3.465; O -0.277 1.590 0.310; H 0.354 2.209 -0.054; O 1.360 -0.605 0.678; H 1.258 -0.952 1.563; O -1.283 -0.741 0.708; H -1.973 -0.162 1.029"}}, {"species": "Si(OH)3", "name": "trihydroxosilicon", "formula": "H3O3Si", "spin": "doublet", "⟨S²⟩_in_ωB97M-V": 0.751, "starts_relaxed": {"by the learned potential": 32, "by DFT, until clearly higher": 4}, "in_PBE0-D3(BJ)": {"bonds_to_the_centre": [{"ligand": "OH", "count": 3, "distances_Å": {"Si–O": 1.64}, "bond_order": 0.84, "relaxed_force_constant_N_per_m": 463, "ligand's_intrinsic_charge_e": -0.45}], "angles_degrees": {"O–Si–O": [108]}, "centre's_charge_e": {"intrinsic": 1.36, "Bader": 2.45}, "centre's_intrinsic_spin_population": 0.73, "dipole_moment_D": 1.44, "highest_filled_level_eV": -5.88, "orbital_gap_eV": 3.86, "zero_point_energy_kJ_per_mol": 110.5, "entropy_at_298_K_J_per_mol_K": 319, "strongest_harmonic_infrared_bands_[cm⁻¹,km/mol]": [[150, 106], [259, 186], [797, 507], [949, 254], [3929, 315]], "atoms_Å": "Si 0.000 0.000 0.000; O -1.022 1.239 -0.331; H -1.596 1.535 0.376; O -0.897 -1.323 0.365; H -0.425 -2.130 0.571; O 0.868 -0.326 -1.353; H 1.438 0.368 -1.686"}}, {"species": "NMe2", "name": "dimethylaminyl radical", "formula": "C2H6N", "smiles": "C[N]C", "spin": "doublet", "⟨S²⟩_in_ωB97M-V": 0.754}], "run_times": ["search over shapes, conformers and spins, with the learned potential OrbMol-v2, 3 runs (7 to 16 atoms): 11 to 66 s each on 4 vCPUs (AMD EPYC).", "PBE0-D3(BJ) relaxations and vibrations, in the DFT code (16 atoms): 130 s on 8 vCPUs (AMD EPYC).", "single points in four functionals, with PBE0's charges and bond orders, in the DFT code (16 atoms): 69 s on 8 vCPUs (AMD EPYC).", "PBE0-D3(BJ) relaxations and vibrations, in the DFT code, 2 runs (7 to 9 atoms): 16 to 63 s each on 4 vCPUs (AMD EPYC).", "single points in four functionals, with PBE0's charges and bond orders, in the DFT code, 2 runs (7 to 9 atoms): 31 to 45 s each on 4 vCPUs (AMD EPYC).", "CCSD(T) in a triple-zeta basis, and MP2 in a quadruple-zeta one, in the DFT code (16 atoms): 127 s on 16 vCPUs (AMD EPYC).", "CCSD(T) in a triple-zeta basis, and MP2 in a quadruple-zeta one, in the DFT code, 2 runs (7 to 9 atoms): 28 to 36 s each on 8 vCPUs (AMD EPYC).", "PBE0-D3(BJ) single points of the two unrelaxed fragments, in the DFT code (7 atoms): 6 s on 4 vCPUs (AMD EPYC)."]}